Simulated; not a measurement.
{"formula": "Tl9CmTe6", "space_group": "I4/m", "property": "electric field gradients and quadrupole couplings", "method": {"name": "r²SCAN+rVV10", "program": "dft", "known_error": "In our tests on 74 crystals, none a known magnet or with a U, 83 quadrupole couplings lay typically 10% from the measured ones, but small ones can be far off, and in four salts with nearly degenerate d orbitals Fe's Mössbauer splittings were mostly 1.6 to 3 times too large."}, "notes": ["The gradients are for atoms at rest. Vzz is the tensor's principal value of largest size. A site's number counts its element's sites in the structure's order.", "Spin–orbit coupling is left out, which can move the gradients at and beside Tl, Cm and Te. In our tests it moved some heavy elements' by next to nothing, and Bi's in Bi₂Se₃ by over half.", "We haven't compared a gradient at Tl1 and Tl2 with measurement, so the known error doesn't cover it.", "The gradients are those of the magnetic state, whose order, uneven filling of the orbitals or slight distortion can give a site a gradient or an asymmetry that the structure's symmetry forbids. Where it makes a site's atoms differ, the largest is given.", "The remaining notes are on the crystal's structure and ground state.", "Nearly all the compounds of Cm from which the hull is built are copies of like elements' compounds, so a missing competing phase is likelier than usual.", "The ground state's band edges weren't searched for again with spin–orbit coupling, so its gap with that may be too wide. The ground state's two gaps alone don't show whether spin–orbit coupling has inverted the bands.", "Without spin–orbit coupling, a narrow gap in r²SCAN+rVV10 of a compound of Sb, Te, Hg or Tl can be too wide as well as too narrow.", "With spin–orbit coupling a gap in r²SCAN+rVV10 is usually too narrow, unless the bands are inverted, so it needn't be nearer the real one than the gap without.", "r²SCAN+rVV10 can choose the wrong magnetic order, or give one to a crystal that really has none."], "caution": "Some of these results are doubtful; see the notes after them.", "structure": {"cell": {"a": 8.894, "c": 13.178}, "sites": [["Tl", "2a", 0, 0, 0], ["Tl", "16i", 0.1385, 0.3448, 0.1601], ["Cm", "2b", 0, 0, 0.5], ["Te", "4e", 0, 0, 0.2626], ["Te", "8h", 0.1748, 0.6508, 0]], "relaxed_in": "r²SCAN+rVV10", "starting_structure": "a guess, made by putting other elements into another crystal's structure, with its cell estimated from like compounds, by learned potentials and a fit to DFT's volumes"}, "values": {"sites": {"Tl1": {"Vzz_1e21_V_per_m2": -2.23, "asymmetry": 0.0}, "Tl2": {"Vzz_1e21_V_per_m2": -12.2, "asymmetry": 0.54}, "Cm": {"Vzz_1e21_V_per_m2": null}, "Te1": {"Vzz_1e21_V_per_m2": -5.69, "asymmetry": 0.0, "Vzz_axis": "along c (along its bonds to Cm and Tl)"}, "Te2": {"Vzz_1e21_V_per_m2": -6.69, "asymmetry": 0.86, "Vzz_axis": "at right angles to c (towards a neighbouring Cm)"}}}, "ground_state": {"method": "r²SCAN+rVV10", "program": "dft", "energy_above_hull_meV_per_atom": 0, "magnetic_order": "antiferromagnetic", "kind_of_order_is_decided_in_this_method": false}, "notes_on_the_results": {"notes": ["In 10²¹ V/m², Vzz comes out as −12.2 (asymmetry 0.00) at Cm. That isn't given as a value, since the f shell may be partly filled, and this calculation can't be relied on for which of its orbitals are filled.", "By Löwdin's projections, Te1's p orbital along the axis of Vzz holds 1.49 electrons, and the two across it 1.45 each on average; Te2's p orbital along the axis of Vzz holds 1.49 electrons, and the two across it 1.43 each on average. These counts move charge from anions to cations, so they compare only between sites with like neighbours, and to about 0.03 electron. In our tests an imbalance of under 0.2 electron followed the gradient poorly.", "Where the asymmetry is near 1, Vzz's sign and axis say little.", "The remaining notes are on the crystal's structure and ground state.", "The magnetic order is undecided, since the lowest states are too close to rank with confidence. The spins lie 8.9 Å or more apart and hardly couple, so they would be paramagnetic at all but the lowest temperatures."]}, "run_times": {"this_property": ["r²SCAN+rVV10 single point with electric field gradients (32 atoms, 36 k-points, spin-polarised): 2.1 min on 16 vCPUs (Intel Xeon).", "r²SCAN+rVV10 single point (32 atoms, 36 k-points, spin-polarised): 2.4 min on 16 vCPUs (Intel Xeon).", "Together these used 71 vCPU-minutes."]}}